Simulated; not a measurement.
{"formula": "ZrMnFe", "space_group": "Amm2", "property": "electric field gradients and quadrupole couplings", "method": {"name": "r²SCAN", "program": "dft", "known_error": "In our tests on 74 crystals, none a known magnet or with a U, 83 quadrupole couplings lay typically 10% from the measured ones, but small ones can be far off, and in four salts with nearly degenerate d orbitals Fe's Mössbauer splittings were mostly 1.6 to 3 times too large."}, "notes": ["The gradients are for atoms at rest. Vzz is the tensor's principal value of largest size. A coupling is the size of eQVzz/h, for the isotope's tabulated quadrupole moment Q (Stone, IAEA, INDC(NDS)-0833, 2021). A site's number counts its element's sites in the structure's order.", "The remaining notes are on the crystal's structure and ground state.", "r²SCAN puts the magnetic metals Cr, Fe and Co too low in energy beside many of their compounds, so one that has been made can seem unstable, most of all where that element is among its competing phases.", "r²SCAN can give a metal moments that are too large, or that the real one lacks, and can choose the wrong order.", "r²SCAN's large moments on Mn made several metals' volumes over 5% too large in our tests."], "caution": "Some of these results are doubtful; see the notes after them.", "structure": {"cell": {"a": 8.276, "b": 5.062, "c": 8.956}, "sites": [["Zr", "4c", 0.1929, 0, 0], ["Zr", "4c", 0.3164, 0, 0.3341], ["Mn", "2a", 0, 0, 0.4936], ["Mn", "2b", 0.5, 0, 0.8351], ["Mn", "4d", 0, 0.2485, 0.2452], ["Fe", "4c", 0.254, 0, 0.665], ["Fe", "4e", 0.5, 0.249, 0.5851]], "relaxed_in": "r²SCAN", "starting_structure": "a calculated one from the Materials Project"}, "values": {"sites": {"Zr1": {"Vzz_1e21_V_per_m2": 1.94, "asymmetry": 0.75, "isotope": "91Zr", "quadrupole_coupling_size_MHz": 8.27, "highest_NQR_line_MHz": 2.28}, "Zr2": {"Vzz_1e21_V_per_m2": 1.27, "asymmetry": 0.87, "isotope": "91Zr", "quadrupole_coupling_size_MHz": 5.39, "highest_NQR_line_MHz": 1.46}, "Mn1": {"Vzz_1e21_V_per_m2": 1.39, "asymmetry": 0.58, "Vzz_axis": "at 35° to its shortest bond (to Mn)", "isotope": "55Mn", "quadrupole_coupling_size_MHz": 11.1, "highest_NQR_line_MHz": 3.16}, "Mn2": {"Vzz_1e21_V_per_m2": -3.82, "asymmetry": 0.15, "Vzz_axis": "along c", "isotope": "55Mn", "quadrupole_coupling_size_MHz": 30.5, "highest_NQR_line_MHz": 9.11}, "Mn3": {"Vzz_1e21_V_per_m2": -1.87, "asymmetry": 0.28, "isotope": "55Mn", "quadrupole_coupling_size_MHz": 15.0, "highest_NQR_line_MHz": 4.42}, "Fe1": {"Vzz_1e21_V_per_m2": -3.96, "asymmetry": 0.35}, "Fe2": {"Vzz_1e21_V_per_m2": -4.98, "asymmetry": 0.01}}}, "ground_state": {"method": "r²SCAN", "program": "dft", "energy_above_hull_meV_per_atom": 43, "magnetic_order": "ferrimagnetic"}, "notes_on_the_results": {"notes": ["By Löwdin's projections, Mn1's d orbitals hold 5.70 electrons, and dxy + dx²−y² − (dxz + dyz)/2 − dz² is +0.10, with z along the axis of Vzz; Mn2's d orbitals hold 5.78 electrons, and dxy + dx²−y² − (dxz + dyz)/2 − dz² is −0.06, with z along the axis of Vzz; Mn3's d orbitals hold 5.66 electrons, and dxy + dx²−y² − (dxz + dyz)/2 − dz² is 0.00, with z along the axis of Vzz. These counts move charge from anions to cations, so they compare only between sites with like neighbours, and to about 0.03 electron. A positive imbalance makes Vzz more positive, but uneven p orbitals, which aren't counted, often outweigh it.", "At Zr1, Zr2, Fe1 and Fe2, a coarser mesh of k-points may change the gradient by up to a quarter, or by 0.04 × 10²¹ V/m² where it is small.", "The gradients are those of the magnetic state, whose order, uneven filling of the orbitals or slight distortion can give a site a gradient or an asymmetry that the structure's symmetry forbids. Where it makes a site's atoms differ, the largest is given. Vzz runs from −1.87 to +1.30 at Mn3 and from −4.98 to −4.12 at Fe2. An NQR line leaves out the hyperfine field of that order, which would split it.", "Where the asymmetry is near 1, Vzz's sign and axis say little.", "The remaining notes are on the crystal's structure and ground state.", "In its magnetic order, a distortion strains the crystal by up to 1.0% and shifts atoms by up to 0.05 Å, which is averaged out in the structure that is given."]}, "run_times": {"this_property": ["r²SCAN single point with electric field gradients, 2 runs (12 atoms, spin-polarised): 1.8 min (480 k-points) and 3.5 min (960 k-points) on 16 vCPUs (AMD EPYC).", "r²SCAN single point (12 atoms, 480 k-points, spin-polarised): 2.3 min on 16 vCPUs (AMD EPYC).", "Together these used 2.0 vCPU-hours."]}}